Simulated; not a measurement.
{"formula": "Ba2SrIrO6", "space_group": "C2/m", "property": "surface energy and band edges", "of": {"face": "(0 0 1)", "termination": "half a plane of Sr, with O at 1.09 Å beneath it as cut"}, "method": {"name": "r²SCAN on a slab", "program": "dft", "known_error": "Magnets with a gap are untested, and on ten faces of other crystals ionisation energies were on average 0.8 eV too low in r²SCAN and 0.4 eV off in HSE06, and up to 1.7 and 1.1 too low."}, "notes": ["Those differ slightly, which adds to the error of any difference between the runs, and can by itself fail a check.", "The slab was started in the crystal's magnetic order, and no other was tried at the face.", "The band edges are the crystal's own, and leave out the face's states in the gap.", "The moments are sizes, for each element's outermost atoms, however deep those lie. Each is within a sphere whose radius is about 0.4 of its atom's shortest bond, so a change in that bond at the face changes the value by that alone.", "The cut leaves half of one plane on each side, and a face that ends in a whole plane can have very different values.", "The cut breaks 19.2 Ba–O (2.73 to 3.32 Å) and 9.6 Sr–O (2.40 Å) bonds per nm², for the two new faces together.", "The slab's atoms weren't shaken in DFT, so any distortion that orders the orbitals at the face may have been missed. In our tests with a U on six faces whose ions have a choice of orbitals, shaking lowered two surface energies, by 12 and 23%.", "The slab is bare and stoichiometric. A learned potential (PET-OMat) chose its cut and starting positions, from which r²SCAN relaxed it, with its middle held. A reconstruction may have been missed.", "The values leave out spin–orbit coupling.", "The remaining notes are on the crystal's structure and ground state.", "The magnetic orders were compared without spin–orbit coupling, which is strong on Ir, and can change which is lowest.", "r²SCAN can choose the wrong magnetic order, or give one to a crystal that really has none."], "caution": "The crystal's structure or ground state is in some doubt; see the notes after the results.", "values": {"surface_energy_J_per_m2": 1.04, "ionisation_energy_eV": 2.33, "electron_affinity_eV": 1.59, "gap_at_face_eV": 0.6, "empty_surface_states_below_conduction_bottom_eV": 0.15, "tensile_surface_stress_averaged_over_directions_N_per_m": 1.3, "outer_atoms_move_out_from_slab_middle_A": {"Sr": -0.09}, "moment_within_spheres_of_topmost_atoms_μB": {"Ir": 1.08}, "their_moment_within_spheres_in_the_crystal_μB": {"Ir": 1.17}}, "structure": {"cell": {"a": 10.417, "b": 6.01, "c": 6.116, "beta": 125.07}, "sites": [["Ba", "4i", 0.247, 0, 0.7421], ["Sr", "2a", 0, 0, 0], ["Ir", "2d", 0, 0.5, 0.5], ["O", "4i", 0.2787, 0, 0.2177], ["O", "8j", 0.0336, 0.2737, 0.3139]], "relaxed_in": "r²SCAN", "starting_structure": "a measured one from the Crystallography Open Database", "slab": {"atoms": 80, "thickness_A": 20.0, "surface_cell": {"a": 6.01, "b": 10.42, "gamma": 90.0}}}, "ground_state": {"method": "r²SCAN", "program": "dft", "energy_above_hull_meV_per_atom": 0, "magnetic_order": "antiferromagnetic"}, "notes_on_the_results": {"notes": ["A calculation of the band edges in HSE06 failed.", "The remaining notes are on the crystal's structure and ground state.", "The crystal's relaxation began in space group R-3m with 10 atoms in the primitive cell, and didn't keep that symmetry.", "Without a U, the gap in r²SCAN of a compound with moments on an open d shell can be several times too narrow."]}, "run_times": {"this_property": ["The learned potential PET-OMat, first guess at the structure, which DFT may not use (20 atoms): 9 s on 4 vCPUs (Intel Xeon).", "The learned potential PET-OMat, screening and relaxations of candidate slabs, 3 runs (at most 96 atoms): from 91 s (1 face) to 4.9 min (12 faces) on 16 vCPUs (Intel Xeon), summing to 8.0 min.", "r²SCAN single point, 17 runs (spin-polarised): from 15 s (20 atoms, 128 k-points) to 9.2 min (80 atoms, 54 k-points, cell with vacuum) on 16 vCPUs (AMD EPYC), summing to 37 min.", "r²SCAN single point (100 atoms, 54 k-points, spin-polarised, cell with vacuum): 7.6 min on 32 vCPUs (AMD EPYC).", "r²SCAN relaxation in a fixed cell, 6 runs (spin-polarised, cell with vacuum): from 1.8 min (60 atoms, 9 k-points, 5 steps) to 6.4 min (100 atoms, 12 k-points, 8 steps) on 16 vCPUs (AMD EPYC), summing to 25 min.", "r²SCAN single point with band energies, 4 runs (spin-polarised): from 11 s (20 atoms, 75 k-points, bands at 1 k-point) to 14 min (100 atoms, 16 k-points, bands at 20 k-points, cell with vacuum) on 16 vCPUs (AMD EPYC), summing to 25 min.", "r²SCAN single point with band energies (20 atoms, 24 k-points, bands at 1 k-point, spin-polarised): 13 s on 4 vCPUs (AMD EPYC).", "HSE06 single point with band energies (20 atoms, 24 k-points, bands at 3 k-points, spin-polarised): 35 s on 16 vCPUs (AMD EPYC).", "HSE06 single point, unfinished, 3 runs (60 atoms, spin-polarised, cell with vacuum): from 5.0 h (4 k-points) to 5.0 h (6 k-points) on 16 vCPUs (AMD EPYC), summing to 15 h.", "r²SCAN single point (80 atoms, 15 k-points, spin-polarised, cell with vacuum): 26 min on 16 vCPUs (AMD EPYC).", "Together these used 276 vCPU-hours.", "These runs were for 5 cuts of its faces together."]}}